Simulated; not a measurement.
{"material": "amorphous Mg₀.₆Ti₀.₄O₁.₄ on GaAs", "family": "amorphous insulators on silicon, germanium and other cubic channels", "design": {"channel": "GaAs", "host": "Mg", "guest": "Ti", "share": 0.4, "nitrogen": 0}, "what": "one periodic stack of amorphous Mg₀.₆Ti₀.₄O₁.₄ and GaAs(001), with two interfaces", "formula": "Ga48Mg36Ti24As40O96", "method": "A stack is periodic, with two abrupt interfaces on GaAs(001), and has no native oxide, interlayer, hydrogen or fixed charge. Both of the channel's faces end in Ga. The insulator has just enough extra anions to take the electrons of the faces' cut bonds. The insulator was melted and quenched between the faces by the learned potential PET-MAD, with every mass set to 25 u, under restraints that keep the channel whole, its back bonds free of anions, the anions apart and the film unpolarised. Then r²SCAN relaxed it for up to about eight steps at one k-point, with the channel's inner planes held, and lined up the two sides by the potentials at their atoms. The insulator's edges are medians over 6 cells of the glass alone, which PET-MAD quenched and r²SCAN relaxed. They are from PBE0 with 1/ε∞ of exact exchange, in one snapshot of PET-MAD's zero-point and 300 K vibrations. The channel's edges are HSE06's at r²SCAN's lattice, with the valence edge raised as spin–orbit coupling raises r²SCAN's. The code is our DFT code, but for the channel's lattice and spin–orbit shift and the glass's ε∞, which are VASP's.", "check_against_measurements": {"summary": "This method failed its check, against internal photoemission from one group on 12 channels and photoemission from seven groups on silicon. Between channels, a change in the insulator's conduction edge over the channel's valence edge was 0.68 eV off (root mean square), where 0.5 was allowed and predicting no change gives 0.70. A change of insulator was 0.69 eV off for electrons, against 0.64, and 0.87 for holes, against 0.92. Without silica, both were about twice as far off as predicting no change. Against internal photoemission, the conduction edges of insulators other than silica lay 0.5 eV too low on silicon, on average, and 0.5 eV too high on germanium. Barriers for holes were 0.7 eV too high on average, and Al₂O₃'s and HfO₂'s on silicon 0.9 to 2.3 eV too high. Nine of the alloy channels weren't compared, SiGe among them. The channel's gap, which the barrier for electrons subtracts, is unchecked, as are the density, the permittivity and the bonds.", "properties": {}}, "caveats": ["The potential feels no long-range field, and it sets where the ions near the interface end up, and so the interface's dipole. Melting eight pairs again in r²SCAN moved their mean barriers by up to 0.7 eV, and the standard errors leave that out.", "A stack has a gap if r²SCAN gives it over 0.3 eV at its one k-point. The others are averaged in, and the mean is unsound if they are the majority.", "By our own rule, a cell is partly crystallised if its cations' strongest Bragg peak is over half a perfect crystal's. Glassy ones have 0.15 to 0.4 of it, and some lie between.", "The hybrid's gaps of these glasses can miss those of real films by about 2 eV either way. Silica's is 9.9 eV against a measured 8.9 (Afanas'ev and Stesmans, 2000)."], "this_stack": {"electron_barrier_ev": 1.399, "hole_barrier_ev": 3.223, "r2scan_gap_at_one_k_point_ev": 1.538}, "mean_of_all_stacks": {"electron_barrier_ev": 1.76, "hole_barrier_ev": 2.858, "percent_with_a_gap": 100.0}, "partly_crystallised": false, "strongest_bragg_peak_of_the_cations": 0.225, "mean_atom_of_the_channel_faces": {"bonds_to_insulator_anions": 2.0, "bonds_to_insulator_cations": 0.375, "bonds_along_the_face": 0.0, "share_with_under_four_bonds": 0.062}, "largest_force_left_ev_angstrom": 0.135, "quench_ps": 14.4, "structure_from_learned_potential": {"lattice_angstrom": [[11.336, 0.0, 0.0], [0.0, 11.336, 0.0], [0.0, 0.0, 31.504]], "sites_fractional": [["Ga", 0.986, 0.0097, 0.4421], ["Ga", 0.2161, 0.2005, 0.449], ["Ga", 0.0109, 0.4833, 0.4507], ["Ga", 0.269, 0.7804, 0.4606], ["Ga", 0.4851, 0.9786, 0.4529], ["Ga", 0.7786, 0.306, 0.4458], ["Ga", 0.5155, 0.5082, 0.4494], ["Ga", 0.7445, 0.7055, 0.4552], ["As", 0.135, 0.3649, 0.4059], ["As", 0.3735, 0.114, 0.4055], ["As", 0.122, 0.87, 0.408], ["As", 0.3702, 0.6311, 0.4117], ["As", 0.6225, 0.3807, 0.4007], ["As", 0.8612, 0.1381, 0.4018], ["As", 0.6306, 0.8621, 0.4113], ["As", 0.8872, 0.6204, 0.4049], ["Ga", 0.0004, 0.2518, 0.3591], ["Ga", 0.2454, 0.9949, 0.3605], ["Ga", 0.0007, 0.7502, 0.3602], ["Ga", 0.253, 0.503, 0.3621], ["Ga", 0.4959, 0.2459, 0.36], ["Ga", 0.7425, 0.9954, 0.3612], ["Ga", 0.5005, 0.7486, 0.3629], ["Ga", 0.7558, 0.5043, 0.3589], ["As", 0.125, 0.125, 0.3149], ["As", 0.375, 0.375, 0.3149], ["As", 0.125, 0.625, 0.3149], ["As", 0.375, 0.875, 0.3149], ["As", 0.625, 0.125, 0.3149], ["As", 0.875, 0.375, 0.3149], ["As", 0.625, 0.625, 0.3149], ["As", 0.875, 0.875, 0.3149], ["Ga", 0.0, 0.0, 0.2699], ["Ga", 0.25, 0.25, 0.2699], ["Ga", 0.0, 0.5, 0.2699], ["Ga", 0.25, 0.75, 0.2699], ["Ga", 0.5, 0.0, 0.2699], ["Ga", 0.75, 0.25, 0.2699], ["Ga", 0.5, 0.5, 0.2699], ["Ga", 0.75, 0.75, 0.2699], ["As", 0.125, 0.375, 0.2249], ["As", 0.375, 0.125, 0.2249], ["As", 0.125, 0.875, 0.2249], ["As", 0.375, 0.625, 0.2249], ["As", 0.625, 0.375, 0.2249], ["As", 0.875, 0.125, 0.2249], ["As", 0.625, 0.875, 0.2249], ["As", 0.875, 0.625, 0.2249], ["Ga", 0.0, 0.25, 0.1799], ["Ga", 0.25, 0.0, 0.1799], ["Ga", 0.0, 0.75, 0.1799], ["Ga", 0.25, 0.5, 0.1799], ["Ga", 0.5, 0.25, 0.1799], ["Ga", 0.75, 0.0, 0.1799], ["Ga", 0.5, 0.75, 0.1799], ["Ga", 0.75, 0.5, 0.1799], ["As", 0.125, 0.125, 0.1349], ["As", 0.375, 0.375, 0.1349], ["As", 0.125, 0.625, 0.1349], ["As", 0.375, 0.875, 0.1349], ["As", 0.625, 0.125, 0.1349], ["As", 0.875, 0.375, 0.1349], ["As", 0.625, 0.625, 0.1349], ["As", 0.875, 0.875, 0.1349], ["Ga", 0.9997, 0.0021, 0.0907], ["Ga", 0.2456, 0.2552, 0.0912], ["Ga", 0.0047, 0.5008, 0.0873], ["Ga", 0.2509, 0.7474, 0.0858], ["Ga", 0.4956, 0.0031, 0.0903], ["Ga", 0.7469, 0.2579, 0.0882], ["Ga", 0.5078, 0.4959, 0.0862], ["Ga", 0.7439, 0.7548, 0.0908], ["As", 0.1349, 0.3739, 0.0403], ["As", 0.3754, 0.1378, 0.0475], ["As", 0.1299, 0.8918, 0.0432], ["As", 0.3816, 0.6118, 0.0362], ["As", 0.6479, 0.3929, 0.0377], ["As", 0.8777, 0.1301, 0.046], ["As", 0.6159, 0.8752, 0.0447], ["As", 0.8833, 0.6497, 0.0468], ["Ga", 0.0156, 0.234, 0.9987], ["Ga", 0.2355, 0.0401, 0.0003], ["Ga", 0.9755, 0.8033, 0.0001], ["Ga", 0.299, 0.4467, 0.9895], ["Ga", 0.5184, 0.2487, 0.0046], ["Ga", 0.736, 0.0174, 0.0057], ["Ga", 0.5223, 0.7311, 0.9945], ["Ga", 0.7814, 0.5777, 0.9861], ["O", 0.9499, 0.5054, 0.6532], ["O", 0.7508, 0.8739, 0.5877], ["Mg", 0.2125, 0.3212, 0.7504], ["O", 0.1394, 0.3441, 0.8086], ["O", 0.4716, 0.1202, 0.9033], ["Mg", 0.6113, 0.6044, 0.7688], ["Mg", 0.593, 0.0231, 0.8652], ["Mg", 0.9084, 0.0915, 0.8352], ["O", 0.9497, 0.2565, 0.8559], ["O", 0.2821, 0.638, 0.7886], ["Ti", 0.3651, 0.4866, 0.8123], ["Mg", 0.2254, 0.5842, 0.7321], ["Mg", 0.7413, 0.7341, 0.6267], ["Mg", 0.5466, 0.2443, 0.5005], ["Mg", 0.8214, 0.4695, 0.609], ["O", 0.3082, 0.5593, 0.6751], ["O", 0.5081, 0.0536, 0.7372], ["Ti", 0.5111, 0.7384, 0.6997], ["O", 0.0226, 0.5835, 0.814], ["O", 0.7974, 0.1562, 0.7883], ["Mg", 0.247, 0.735, 0.6529], ["O", 0.4688, 0.2406, 0.5572], ["Ti", 0.4108, 0.4337, 0.6925], ["O", 0.6147, 0.351, 0.8713], ["Ti", 0.201, 0.935, 0.8331], ["O", 0.6536, 0.3655, 0.7756], ["Ti", 0.68, 0.4836, 0.6902], ["Mg", 0.1692, 0.6102, 0.5451], ["O", 0.1613, 0.0896, 0.6522], ["O", 0.0694, 0.7021, 0.969], ["Mg", 0.2205, 0.4825, 0.6264], ["O", 0.8968, 0.5361, 0.9461], ["O", 0.7478, 0.5874, 0.7286], ["O", 0.514, 0.5035, 0.5757], ["Ti", 0.1659, 0.6597, 0.8352], ["O", 0.6681, 0.0959, 0.6321], ["Ti", 0.0281, 0.0864, 0.6877], ["Ti", 0.2745, 0.226, 0.6472], ["Mg", 0.5485, 0.2882, 0.8181], ["O", 0.5664, 0.8398, 0.8427], ["O", 0.8968, 0.4006, 0.7792], ["Ti", 0.6704, 0.0603, 0.765], ["O", 0.5275, 0.5637, 0.7052], ["Mg", 0.0376, 0.1566, 0.9148], ["O", 0.9282, 0.7426, 0.7501], ["O", 0.72, 0.9037, 0.7645], ["Ti", 0.3987, 0.0619, 0.7821], ["Ti", 0.7142, 0.8289, 0.8226], ["Mg", 0.1992, 0.1899, 0.8267], ["O", 0.7606, 0.9778, 0.8433], ["Ti", 0.6623, 0.5006, 0.8551], ["O", 0.1844, 0.0294, 0.5447], ["Mg", 0.739, 0.0726, 0.4973], ["O", 0.7015, 0.1593, 0.7187], ["Mg", 0.5381, 0.1674, 0.6899], ["O", 0.5161, 0.5397, 0.8151], ["O", 0.8716, 0.4196, 0.4682], ["O", 0.6606, 0.948, 0.9199], ["O", 0.0903, 0.0477, 0.8227], ["O", 0.37, 0.8972, 0.482], ["O", 0.114, 0.8111, 0.8032], ["O", 0.3976, 0.8167, 0.671], ["Mg", 0.0198, 0.081, 0.5262], ["O", 0.8355, 0.7184, 0.5031], ["O", 0.7746, 0.1123, 0.5572], ["O", 0.8928, 0.9836, 0.4914], ["O", 0.2372, 0.8627, 0.6085], ["O", 0.7259, 0.2499, 0.4981], ["O", 0.31, 0.2905, 0.698], ["O", 0.5554, 0.1111, 0.8108], ["Ti", 0.3039, 0.0882, 0.9016], ["Mg", 0.9006, 0.6423, 0.861], ["O", 0.0888, 0.1146, 0.4675], ["Ti", 0.8023, 0.0173, 0.604], ["Ti", 0.8216, 0.9233, 0.9105], ["O", 0.8054, 0.3606, 0.6979], ["O", 0.0379, 0.9629, 0.7233], ["Mg", 0.1156, 0.9798, 0.6018], ["O", 0.199, 0.9608, 0.8941], ["Mg", 0.5137, 0.9982, 0.9516], ["O", 0.608, 0.1138, 0.9848], ["O", 0.5694, 0.0759, 0.4873], ["O", 0.0581, 0.5125, 0.5085], ["O", 0.8923, 0.7584, 0.6599], ["O", 0.8986, 0.074, 0.6537], ["O", 0.2948, 0.1745, 0.7717], ["Mg", 0.6236, 0.5018, 0.5282], ["O", 0.9443, 0.2682, 0.9491], ["Ti", 0.7849, 0.2986, 0.7572], ["O", 0.1211, 0.1254, 0.9729], ["O", 0.63, 0.6026, 0.4763], ["O", 0.7795, 0.4438, 0.5484], ["O", 0.9598, 0.9737, 0.5764], ["O", 0.6624, 0.6759, 0.9697], ["Mg", 0.8921, 0.3844, 0.9096], ["O", 0.9845, 0.2548, 0.5395], ["O", 0.2656, 0.2437, 0.5032], ["O", 0.3228, 0.9195, 0.7852], ["O", 0.1381, 0.6362, 0.612], ["Mg", 0.3648, 0.9553, 0.634], ["O", 0.893, 0.6355, 0.5849], ["O", 0.1068, 0.4548, 0.7242], ["O", 0.2389, 0.2313, 0.5859], ["O", 0.4147, 0.3381, 0.964], ["Ti", 0.4082, 0.3974, 0.5709], ["O", 0.3269, 0.0633, 0.8428], ["Ti", 0.0651, 0.8155, 0.7459], ["O", 0.9293, 0.0297, 0.8961], ["O", 0.4686, 0.8048, 0.9441], ["O", 0.207, 0.2174, 0.8929], ["Mg", 0.4786, 0.3023, 0.9047], ["O", 0.5149, 0.7496, 0.7565], ["O", 0.2553, 0.4649, 0.5614], ["Mg", 0.6189, 0.7554, 0.9119], ["Mg", 0.883, 0.5825, 0.7723], ["Mg", 0.8727, 0.8546, 0.5381], ["Mg", 0.8891, 0.5622, 0.5237], ["Ti", 0.0618, 0.5797, 0.9332], ["Mg", 0.4049, 0.7718, 0.8063], ["Mg", 0.1382, 0.3478, 0.5356], ["O", 0.411, 0.1262, 0.6465], ["Ti", 0.9815, 0.6513, 0.6321], ["Ti", 0.8304, 0.2783, 0.5516], ["O", 0.4047, 0.0128, 0.5716], ["O", 0.3888, 0.3453, 0.8434], ["Mg", 0.7785, 0.2097, 0.6625], ["Ti", 0.3064, 0.1378, 0.5483], ["O", 0.613, 0.5931, 0.893], ["O", 0.704, 0.5552, 0.6412], ["O", 0.0658, 0.6781, 0.8867], ["O", 0.7444, 0.6628, 0.8103], ["O", 0.2597, 0.5359, 0.8562], ["O", 0.1514, 0.7306, 0.708], ["Mg", 0.3072, 0.8323, 0.9181], ["O", 0.0456, 0.4453, 0.8864], ["O", 0.0153, 0.2288, 0.7134], ["O", 0.126, 0.3442, 0.647], ["O", 0.2058, 0.4921, 0.9441], ["O", 0.2846, 0.7815, 0.8571], ["Ti", 0.9974, 0.3929, 0.8303], ["O", 0.4982, 0.4103, 0.4964], ["O", 0.3695, 0.3745, 0.6297], ["O", 0.6488, 0.7843, 0.6777], ["O", 0.3499, 0.4428, 0.753], ["Ti", 0.0172, 0.3828, 0.687], ["Mg", 0.5313, 0.1175, 0.5955], ["Mg", 0.2123, 0.3966, 0.8893], ["O", 0.3354, 0.9981, 0.9547], ["Mg", 0.7903, 0.7752, 0.7154], ["O", 0.5556, 0.352, 0.6848], ["O", 0.8026, 0.7807, 0.8804], ["O", 0.8247, 0.2959, 0.609], ["Mg", 0.2932, 0.8832, 0.5451], ["O", 0.8259, 0.4824, 0.8611], ["O", 0.2212, 0.7452, 0.5148], ["O", 0.8598, 0.8974, 0.9701]]}, "structure_after_r2scan": {"lattice_angstrom": [[11.336, 0.0, 0.0], [0.0, 11.336, 0.0], [0.0, 0.0, 31.504]], "sites_fractional": [["Ga", 0.9828, 0.0076, 0.4421], ["Ga", 0.2129, 0.1972, 0.4492], ["Ga", 0.0064, 0.4824, 0.4507], ["Ga", 0.2653, 0.7761, 0.4606], ["Ga", 0.4812, 0.9742, 0.4532], ["Ga", 0.7761, 0.3042, 0.4466], ["Ga", 0.5127, 0.5053, 0.4495], ["Ga", 0.7404, 0.7018, 0.4565], ["As", 0.1331, 0.3637, 0.4067], ["As", 0.3719, 0.1126, 0.4062], ["As", 0.1201, 0.8687, 0.4085], ["As", 0.3683, 0.6288, 0.4119], ["As", 0.6214, 0.3797, 0.4009], ["As", 0.8593, 0.1375, 0.4021], ["As", 0.629, 0.8597, 0.4121], ["As", 0.8852, 0.6209, 0.4056], ["Ga", 0.9997, 0.251, 0.3593], ["Ga", 0.2443, 0.9938, 0.3606], ["Ga", 0.0, 0.7494, 0.3601], ["Ga", 0.2517, 0.5012, 0.3622], ["Ga", 0.4948, 0.2444, 0.3603], ["Ga", 0.7409, 0.994, 0.3615], ["Ga", 0.499, 0.7471, 0.3629], ["Ga", 0.7552, 0.5036, 0.3591], ["As", 0.125, 0.125, 0.3149], ["As", 0.375, 0.375, 0.3149], ["As", 0.125, 0.625, 0.3149], ["As", 0.375, 0.875, 0.3149], ["As", 0.625, 0.125, 0.3149], ["As", 0.875, 0.375, 0.3149], ["As", 0.625, 0.625, 0.3149], ["As", 0.875, 0.875, 0.3149], ["Ga", 0.0, 0.0, 0.2699], ["Ga", 0.25, 0.25, 0.2699], ["Ga", 0.0, 0.5, 0.2699], ["Ga", 0.25, 0.75, 0.2699], ["Ga", 0.5, 0.0, 0.2699], ["Ga", 0.75, 0.25, 0.2699], ["Ga", 0.5, 0.5, 0.2699], ["Ga", 0.75, 0.75, 0.2699], ["As", 0.125, 0.375, 0.2249], ["As", 0.375, 0.125, 0.2249], ["As", 0.125, 0.875, 0.2249], ["As", 0.375, 0.625, 0.2249], ["As", 0.625, 0.375, 0.2249], ["As", 0.875, 0.125, 0.2249], ["As", 0.625, 0.875, 0.2249], ["As", 0.875, 0.625, 0.2249], ["Ga", 0.0, 0.25, 0.1799], ["Ga", 0.25, 0.0, 0.1799], ["Ga", 0.0, 0.75, 0.1799], ["Ga", 0.25, 0.5, 0.1799], ["Ga", 0.5, 0.25, 0.1799], ["Ga", 0.75, 0.0, 0.1799], ["Ga", 0.5, 0.75, 0.1799], ["Ga", 0.75, 0.5, 0.1799], ["As", 0.125, 0.125, 0.1349], ["As", 0.375, 0.375, 0.1349], ["As", 0.125, 0.625, 0.1349], ["As", 0.375, 0.875, 0.1349], ["As", 0.625, 0.125, 0.1349], ["As", 0.875, 0.375, 0.1349], ["As", 0.625, 0.625, 0.1349], ["As", 0.875, 0.875, 0.1349], ["Ga", 0.0006, 0.0004, 0.0907], ["Ga", 0.2462, 0.2541, 0.0912], ["Ga", 0.0053, 0.5003, 0.0875], ["Ga", 0.251, 0.7456, 0.0859], ["Ga", 0.4967, 0.0014, 0.0903], ["Ga", 0.748, 0.2567, 0.088], ["Ga", 0.5073, 0.4961, 0.086], ["Ga", 0.7458, 0.7527, 0.0907], ["As", 0.133, 0.3715, 0.0405], ["As", 0.3751, 0.1344, 0.0479], ["As", 0.1291, 0.8876, 0.0433], ["As", 0.3779, 0.6087, 0.0364], ["As", 0.648, 0.3915, 0.0374], ["As", 0.8758, 0.1256, 0.0462], ["As", 0.6158, 0.8717, 0.0449], ["As", 0.8832, 0.6453, 0.0468], ["Ga", 0.0138, 0.2294, 0.9998], ["Ga", 0.2341, 0.0361, 0.0011], ["Ga", 0.9747, 0.7972, 0.0003], ["Ga", 0.2982, 0.4395, 0.9902], ["Ga", 0.5181, 0.2449, 0.0052], ["Ga", 0.7346, 0.0131, 0.0052], ["Ga", 0.5202, 0.7273, 0.9958], ["Ga", 0.7773, 0.5693, 0.9873], ["O", 0.9477, 0.4941, 0.6545], ["O", 0.7481, 0.8661, 0.5892], ["Mg", 0.2141, 0.3127, 0.7517], ["O", 0.1385, 0.3338, 0.81], ["O", 0.4703, 0.1115, 0.9039], ["Mg", 0.607, 0.595, 0.7694], ["Mg", 0.5915, 0.013, 0.8663], ["Mg", 0.9061, 0.0824, 0.8367], ["O", 0.9476, 0.2469, 0.8572], ["O", 0.28, 0.6266, 0.7891], ["Ti", 0.3629, 0.4765, 0.8129], ["Mg", 0.2248, 0.573, 0.7323], ["Mg", 0.7408, 0.724, 0.6275], ["Mg", 0.5427, 0.2391, 0.4997], ["Mg", 0.8183, 0.4599, 0.6099], ["O", 0.3061, 0.548, 0.6755], ["O", 0.5079, 0.0435, 0.7378], ["Ti", 0.5091, 0.7258, 0.6996], ["O", 0.0194, 0.574, 0.8156], ["O", 0.7937, 0.146, 0.7901], ["Mg", 0.2443, 0.7245, 0.6529], ["O", 0.4658, 0.2338, 0.5571], ["Ti", 0.4084, 0.42, 0.6921], ["O", 0.6133, 0.3431, 0.8724], ["Ti", 0.2004, 0.9253, 0.8339], ["O", 0.6515, 0.3541, 0.7769], ["Ti", 0.6765, 0.4729, 0.691], ["Mg", 0.166, 0.6023, 0.5453], ["O", 0.1537, 0.0795, 0.6534], ["O", 0.0707, 0.6944, 0.9702], ["Mg", 0.2175, 0.4708, 0.6272], ["O", 0.8944, 0.5329, 0.9463], ["O", 0.7444, 0.5769, 0.73], ["O", 0.506, 0.4976, 0.5759], ["Ti", 0.1631, 0.6499, 0.8357], ["O", 0.6605, 0.0896, 0.6341], ["Ti", 0.0214, 0.0752, 0.6886], ["Ti", 0.2716, 0.2134, 0.648], ["Mg", 0.5469, 0.2781, 0.8194], ["O", 0.5647, 0.8313, 0.8442], ["O", 0.8947, 0.3898, 0.7805], ["Ti", 0.6683, 0.0505, 0.7661], ["O", 0.5248, 0.5523, 0.7056], ["Mg", 0.0348, 0.151, 0.9161], ["O", 0.9253, 0.7313, 0.752], ["O", 0.7174, 0.8939, 0.7666], ["Ti", 0.3979, 0.052, 0.7824], ["Ti", 0.7123, 0.8183, 0.8243], ["Mg", 0.1982, 0.1791, 0.8275], ["O", 0.7592, 0.9677, 0.8455], ["Ti", 0.6598, 0.4936, 0.8559], ["O", 0.1796, 0.021, 0.5447], ["Mg", 0.7348, 0.0673, 0.4967], ["O", 0.7016, 0.1496, 0.7199], ["Mg", 0.5423, 0.1497, 0.688], ["O", 0.5143, 0.5293, 0.8164], ["O", 0.8676, 0.419, 0.4695], ["O", 0.659, 0.9397, 0.9217], ["O", 0.089, 0.0376, 0.8241], ["O", 0.3662, 0.8917, 0.4822], ["O", 0.1131, 0.8005, 0.8033], ["O", 0.3971, 0.8031, 0.6697], ["Mg", 0.0165, 0.0764, 0.5262], ["O", 0.8303, 0.7123, 0.5051], ["O", 0.7642, 0.1049, 0.558], ["O", 0.8897, 0.98, 0.492], ["O", 0.2326, 0.8539, 0.6087], ["O", 0.7231, 0.2442, 0.4986], ["O", 0.307, 0.2809, 0.6988], ["O", 0.5536, 0.1006, 0.8118], ["Ti", 0.3026, 0.079, 0.9023], ["Mg", 0.9008, 0.6308, 0.8643], ["O", 0.0854, 0.1118, 0.4679], ["Ti", 0.7981, 0.0105, 0.6045], ["Ti", 0.82, 0.9154, 0.9109], ["O", 0.8007, 0.3516, 0.699], ["O", 0.0331, 0.9529, 0.7248], ["Mg", 0.1124, 0.9728, 0.6019], ["O", 0.1987, 0.9511, 0.8951], ["Mg", 0.5115, 0.9918, 0.9531], ["O", 0.6063, 0.11, 0.9855], ["O", 0.5646, 0.0701, 0.4885], ["O", 0.0543, 0.5059, 0.5094], ["O", 0.8916, 0.7466, 0.6612], ["O", 0.8914, 0.0619, 0.6549], ["O", 0.2932, 0.1645, 0.7727], ["Mg", 0.6178, 0.496, 0.5287], ["O", 0.9416, 0.2631, 0.9503], ["Ti", 0.7824, 0.2875, 0.7581], ["O", 0.1194, 0.122, 0.9743], ["O", 0.6259, 0.599, 0.4776], ["O", 0.7726, 0.4354, 0.5497], ["O", 0.9543, 0.9703, 0.5772], ["O", 0.6592, 0.6699, 0.9716], ["Mg", 0.8885, 0.3782, 0.9108], ["O", 0.9781, 0.2488, 0.5401], ["O", 0.2597, 0.2387, 0.5042], ["O", 0.3212, 0.9102, 0.7856], ["O", 0.1358, 0.6253, 0.6129], ["Mg", 0.3628, 0.9434, 0.6332], ["O", 0.8896, 0.6224, 0.5862], ["O", 0.1055, 0.4426, 0.7255], ["O", 0.2381, 0.2171, 0.5875], ["O", 0.4145, 0.3329, 0.9648], ["Ti", 0.4033, 0.3885, 0.5709], ["O", 0.3256, 0.0526, 0.8437], ["Ti", 0.0618, 0.8042, 0.7463], ["O", 0.9273, 0.0237, 0.8978], ["O", 0.4659, 0.7987, 0.945], ["O", 0.2049, 0.2079, 0.8936], ["Mg", 0.476, 0.294, 0.9052], ["O", 0.5103, 0.7385, 0.7564], ["O", 0.2493, 0.4542, 0.5624], ["Mg", 0.6173, 0.7478, 0.9136], ["Mg", 0.8782, 0.572, 0.7743], ["Mg", 0.8687, 0.8514, 0.538], ["Mg", 0.8828, 0.5523, 0.5232], ["Ti", 0.0613, 0.5723, 0.9348], ["Mg", 0.4007, 0.7617, 0.8061], ["Mg", 0.131, 0.3442, 0.533], ["O", 0.4062, 0.1131, 0.6474], ["Ti", 0.9795, 0.6397, 0.6328], ["Ti", 0.8236, 0.2706, 0.5521], ["O", 0.4011, 0.0041, 0.5713], ["O", 0.3875, 0.3353, 0.8441], ["Mg", 0.776, 0.2014, 0.6636], ["Ti", 0.3021, 0.129, 0.5478], ["O", 0.6126, 0.5855, 0.8944], ["O", 0.7015, 0.545, 0.6421], ["O", 0.0673, 0.6692, 0.8878], ["O", 0.7378, 0.6521, 0.8115], ["O", 0.2583, 0.5259, 0.8568], ["O", 0.1495, 0.7198, 0.7087], ["Mg", 0.3048, 0.8217, 0.9187], ["O", 0.0421, 0.437, 0.8872], ["O", 0.0041, 0.2172, 0.7138], ["O", 0.1236, 0.3333, 0.6484], ["O", 0.2046, 0.4841, 0.9447], ["O", 0.2826, 0.7722, 0.8574], ["Ti", 0.9949, 0.3825, 0.8312], ["O", 0.4944, 0.4047, 0.4962], ["O", 0.3663, 0.3628, 0.6302], ["O", 0.648, 0.773, 0.6787], ["O", 0.3496, 0.4321, 0.754], ["Ti", 0.0151, 0.3717, 0.6881], ["Mg", 0.5283, 0.1086, 0.5943], ["Mg", 0.2083, 0.3881, 0.8899], ["O", 0.3334, 0.9927, 0.9558], ["Mg", 0.7887, 0.7616, 0.7163], ["O", 0.5535, 0.3401, 0.6852], ["O", 0.8023, 0.771, 0.8812], ["O", 0.8208, 0.286, 0.61], ["Mg", 0.29, 0.8756, 0.5446], ["O", 0.8233, 0.4735, 0.8614], ["O", 0.2183, 0.7373, 0.5148], ["O", 0.8586, 0.8888, 0.9702]]}, "definitions": "The barrier for holes is the channel's valence edge less the insulator's, and that for electrons is the insulator's conduction edge less the channel's. By our own rule, the glass's valence edge passes over one filled level for every 20 anions, which in oxides usually puts it 0.2 to 0.7 eV under the highest, and with nitrogen can put it further. Its conduction edge passes over up to as many empty levels that are spread over fewer than ten atoms.", "run_times": ["r²SCAN and HSE06 on the channel's crystal in our DFT code (8 atoms): 46 s on 16 vCPUs (Intel Xeon).", "melt, quench and vibrations of the glass with PET-MAD, 6 runs (120 atoms): 4,976 to 8,808 s each on 4 vCPUs (AMD EPYC).", "r²SCAN relaxation of the glass in our DFT code, 6 runs (120 atoms): 245 to 860 s each on 16 vCPUs (AMD EPYC, Intel Xeon).", "levels of the glass in our DFT code, once with HSE06 and twice with dielectric-dependent PBE0, 6 runs (120 atoms): 356 to 1,437 s each on 16 vCPUs (AMD EPYC, Intel Xeon).", "melt and quench of the insulator on the channel with PET-MAD, 10 runs (244 atoms): 561 to 2,334 s each on 16 vCPUs (AMD EPYC, Intel Xeon).", "r²SCAN relaxation of the stack in our DFT code, 10 runs (244 atoms): 209 to 630 s each on 16 vCPUs (AMD EPYC, Intel Xeon)."]}